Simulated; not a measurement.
{"formula": "NaIO3", "space_group": "P6_3", "property": "effective masses", "method": {"name": "r²SCAN without spin–orbit coupling or phonons, as the bare bands' conductivity masses, averaged over each edge's carriers at 300 K", "program": "The DFT code and BoltzTraP2 26.3.1", "known_error": "We have no test on bands as narrow as its holes', whose masses depend strongly on the functional, and whose real carriers often hop as small polarons, while in our tests the electrons' masses of 12 semiconductors were 8% off HSE06's."}, "notes": ["A carrier's mass is the harmonic mean over directions.", "The distance to the next band is the least at one k-point, among the states within 0.1 eV of the edge.", "Spin–orbit coupling on its heavy atoms can change the masses markedly.", "The remaining notes are on the crystal's structure and ground state.", "The gap in r²SCAN is typically 20 to 30% too narrow, by our tests."], "structure": {"cell": {"a": 5.8, "c": 5.698}, "sites": [["Na", "2a", 0, 0, 0], ["I", "2b", "1/3", "2/3", 0.1113], ["O", "6c", 0.0991, 0.7394, 0.2545]], "relaxed_in": "r²SCAN", "starting_structure": "a calculated one from the Alexandria database"}, "values": {"electron_mass_mₑ": 1.5, "electron_masses_by_direction_mₑ": {"in the ab plane": 1.8, "along c": 1.1}, "electron_density_of_states_mass_mₑ": 2.3, "effective_density_of_conduction_states_at_300_K_per_cm3": 8.6e+19, "conduction_bottom_at": "K", "distance_to_the_next_conduction_band_eV": 0.54, "hole_mass_mₑ": 7.5, "hole_masses_by_direction_mₑ": {"in the ab plane": 7.5, "along c": 7.6}, "hole_density_of_states_mass_mₑ": 12, "effective_density_of_valence_states_at_300_K_per_cm3": 1e+21, "valence_top_at": "Γ", "distance_to_the_next_valence_band_eV": 0.03}, "ground_state": {"method": "r²SCAN", "program": "dft", "energy_above_hull_meV_per_atom": 30, "magnetic_order": "none"}, "notes_on_the_results": {"notes": ["The remaining notes are on the crystal's structure and ground state.", "The crystal lies 30 meV per atom above another structure of this formula, a measured one (COD 1530853) in space group Pnma."]}, "run_times": {"this_property": ["r²SCAN single point with band energies, 3 runs (10 atoms, 4×4×4 k-mesh): from 10 s (bands at 1 k-point) to 30 s (bands at 92 k-points) on 4 vCPUs (Intel Xeon), summing to 52 s.", "r²SCAN single point with band energies, 3 runs (10 atoms, 4×4×4 k-mesh): from 8 s to 12 s (both of those: bands at 320 k-points) on 16 vCPUs (Intel Xeon), summing to 29 s.", "BoltzTraP2, band interpolation and Boltzmann transport (10 atoms, 6 bands, 362 irreducible k-points): 11 s on 4 vCPUs (AMD EPYC).", "Together these used 12 vCPU-minutes."]}}